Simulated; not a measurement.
{"material": "amorphous Hf₂Y₂O₇ on Ga₂AsSb", "family": "amorphous insulators on silicon, germanium and other cubic channels", "design": {"channel": "Ga2AsSb", "host": "Y", "guest": "Hf", "share": 0.5, "nitrogen": 0}, "what": "one cell of amorphous Hf₂Y₂O₇", "formula": "Hf18Y18O63", "method": "Quenched from the melt with the learned potential PET-MAD, which also gave the vibrations, and relaxed with its cell in r²SCAN (our DFT code). The gap with vibrations is from one snapshot, so its difference from the gap at rest is noisy. A gap is at Γ. It passes over one filled level for every 20 anions, and up to as many empty ones that are spread over fewer than ten atoms. The optical permittivity is from r²SCAN in VASP.", "check_against_measurements": {"summary": "This method failed its check, against internal photoemission from one group on 12 channels and photoemission from seven groups on silicon. Between channels, a change in the insulator's conduction edge over the channel's valence edge was 0.68 eV off (root mean square), where 0.5 was allowed and predicting no change gives 0.70. A change of insulator was 0.69 eV off for electrons, against 0.64, and 0.87 for holes, against 0.92. Without silica, both were about twice as far off as predicting no change. Against internal photoemission, the conduction edges of insulators other than silica lay 0.5 eV too low on silicon, on average, and 0.5 eV too high on germanium. Barriers for holes were 0.7 eV too high on average, and Al₂O₃'s and HfO₂'s on silicon 0.9 to 2.3 eV too high. Nine of the alloy channels weren't compared, SiGe among them. The channel's gap, which the barrier for electrons subtracts, is unchecked, as are the density, the permittivity and the bonds.", "properties": {}}, "caveats": ["By our own rule, a cell is partly crystallised if its cations' strongest Bragg peak is over half a perfect crystal's. Glassy ones have 0.15 to 0.4 of it, and some lie between.", "The hybrid's gaps of these glasses can miss those of real films by about 2 eV either way. Silica's is 9.9 eV against a measured 8.9 (Afanas'ev and Stesmans, 2000)."], "quench_ps": 13.8, "partly_crystallised": false, "density_g_cm3": 7.275, "optical_permittivity_zz": 4.022, "gap_ev": {"r2scan": 4.697, "hse06": 5.717, "dielectric_dependent_pbe0": 6.449, "dielectric_dependent_pbe0_with_vibrations": 6.351}, "cations": {"Hf": {"anions_around": 6.222, "median_bond_angstrom": 2.099}, "Y": {"anions_around": 7.056, "median_bond_angstrom": 2.308}}, "largest_force_left_ev_angstrom": 0.038, "structure_from_learned_potential": {"lattice_angstrom": [[10.999, 0.0, 0.0], [0.0, 10.999, 0.0], [0.0, 0.0, 10.999]], "sites_fractional": [["O", 0.6221, 0.6913, 0.5034], ["Hf", 0.8174, 0.137, 0.0779], ["Hf", 0.3902, 0.9347, 0.0195], ["Hf", 0.5737, 0.9747, 0.2803], ["O", 0.3702, 0.7482, 0.0666], ["O", 0.0335, 0.6338, 0.4896], ["O", 0.832, 0.7654, 0.576], ["Hf", 0.9907, 0.9066, 0.2528], ["Hf", 0.2297, 0.6115, 0.7572], ["Y", 0.8353, 0.6353, 0.4125], ["O", 0.9952, 0.794, 0.0751], ["O", 0.9535, 0.4677, 0.3285], ["Hf", 0.1597, 0.1138, 0.0423], ["Y", 0.3255, 0.3163, 0.4939], ["O", 0.8501, 0.0246, 0.224], ["O", 0.3128, 0.3467, 0.8416], ["O", 0.408, 0.7098, 0.6748], ["O", 0.6048, 0.6588, 0.0226], ["Y", 0.5488, 0.2783, 0.2088], ["O", 0.6307, 0.0935, 0.161], ["Y", 0.7655, 0.2766, 0.7551], ["Hf", 0.6667, 0.983, 0.8493], ["O", 0.3759, 0.5684, 0.8703], ["O", 0.8948, 0.7136, 0.8373], ["O", 0.2842, 0.0597, 0.6757], ["Y", 0.7685, 0.6186, 0.7175], ["O", 0.8153, 0.4581, 0.8382], ["Y", 0.8284, 0.1154, 0.4098], ["O", 0.1185, 0.0555, 0.2195], ["Hf", 0.8288, 0.4095, 0.2132], ["O", 0.1754, 0.2957, 0.631], ["O", 0.0066, 0.9687, 0.7053], ["Y", 0.9688, 0.5591, 0.9359], ["O", 0.9823, 0.0807, 0.0043], ["O", 0.6119, 0.8031, 0.229], ["O", 0.2077, 0.5776, 0.1596], ["O", 0.7512, 0.1416, 0.8996], ["Hf", 0.5032, 0.7226, 0.8725], ["O", 0.326, 0.5015, 0.6198], ["O", 0.3793, 0.6399, 0.3726], ["O", 0.828, 0.5477, 0.0862], ["O", 0.2175, 0.1629, 0.4247], ["Y", 0.0915, 0.1162, 0.5939], ["O", 0.0867, 0.3992, 0.9644], ["O", 0.5816, 0.3339, 0.8427], ["O", 0.6864, 0.23, 0.5613], ["Hf", 0.3533, 0.1663, 0.8058], ["O", 0.8094, 0.4781, 0.5582], ["O", 0.6838, 0.9735, 0.4337], ["Hf", 0.6706, 0.8549, 0.577], ["O", 0.9867, 0.9674, 0.4287], ["O", 0.591, 0.5718, 0.8006], ["Y", 0.0293, 0.823, 0.5729], ["O", 0.0816, 0.5039, 0.7336], ["O", 0.4957, 0.3634, 0.3822], ["O", 0.7126, 0.3119, 0.089], ["O", 0.5566, 0.4683, 0.5919], ["O", 0.3681, 0.8566, 0.8456], ["O", 0.559, 0.8908, 0.97], ["Hf", 0.464, 0.4331, 0.7537], ["O", 0.1807, 0.4173, 0.4016], ["O", 0.1731, 0.7701, 0.7054], ["O", 0.1655, 0.1583, 0.8577], ["O", 0.4766, 0.0949, 0.4042], ["O", 0.8693, 0.7714, 0.2777], ["Y", 0.7689, 0.7641, 0.0969], ["Y", 0.0959, 0.2654, 0.2926], ["Y", 0.1771, 0.6094, 0.352], ["Y", 0.2679, 0.9917, 0.3488], ["O", 0.5139, 0.0735, 0.7821], ["Hf", 0.5456, 0.1037, 0.5861], ["Y", 0.656, 0.4688, 0.9748], ["O", 0.4769, 0.4454, 0.1113], ["Hf", 0.1049, 0.3229, 0.8009], ["O", 0.2216, 0.8888, 0.5093], ["Hf", 0.4598, 0.6145, 0.5313], ["O", 0.7968, 0.9215, 0.9704], ["Hf", 0.324, 0.8823, 0.6628], ["O", 0.3575, 0.1114, 0.9856], ["O", 0.9578, 0.2632, 0.7143], ["Hf", 0.6626, 0.3903, 0.4604], ["O", 0.6997, 0.5117, 0.316], ["O", 0.442, 0.2515, 0.6492], ["O", 0.1552, 0.8055, 0.265], ["O", 0.9763, 0.233, 0.4612], ["O", 0.6432, 0.803, 0.7617], ["O", 0.1525, 0.6514, 0.9261], ["Y", 0.9812, 0.8998, 0.891], ["O", 0.4892, 0.9204, 0.5783], ["O", 0.4044, 0.9591, 0.2056], ["O", 0.2231, 0.2659, 0.1323], ["Y", 0.4877, 0.6437, 0.193], ["Y", 0.277, 0.4347, 0.0352], ["Hf", 0.1793, 0.7453, 0.0822], ["O", 0.9298, 0.2593, 0.1701], ["O", 0.7297, 0.2765, 0.326], ["O", 0.1971, 0.9273, 0.015], ["O", 0.7077, 0.018, 0.6675], ["Y", 0.0154, 0.4226, 0.5398]]}, "structure_after_r2scan": {"lattice_angstrom": [[10.974, -0.008, 0.236], [-0.008, 10.968, -0.155], [0.236, -0.155, 11.046]], "sites_fractional": [["O", 0.6104, 0.6868, 0.4875], ["Hf", 0.8142, 0.1325, 0.0799], ["Hf", 0.3927, 0.9458, 0.0226], ["Hf", 0.5655, 0.9886, 0.284], ["O", 0.3717, 0.7586, 0.0557], ["O", 0.0381, 0.6284, 0.4943], ["O", 0.8241, 0.7597, 0.568], ["Hf", 0.978, 0.8999, 0.2484], ["Hf", 0.2348, 0.6168, 0.7517], ["Y", 0.849, 0.6293, 0.4091], ["O", 0.993, 0.795, 0.0743], ["O", 0.9806, 0.4766, 0.3003], ["Hf", 0.1515, 0.1126, 0.0438], ["Y", 0.3326, 0.2985, 0.4961], ["O", 0.8357, 0.0144, 0.221], ["O", 0.3148, 0.3475, 0.8442], ["O", 0.3876, 0.703, 0.6447], ["O", 0.6012, 0.6636, 0.0296], ["Y", 0.5582, 0.2904, 0.2255], ["O", 0.6228, 0.1009, 0.1598], ["Y", 0.7667, 0.272, 0.7622], ["Hf", 0.6735, 0.979, 0.8415], ["O", 0.3722, 0.5765, 0.8653], ["O", 0.8991, 0.7119, 0.8177], ["O", 0.2891, 0.0616, 0.6813], ["Y", 0.7616, 0.6144, 0.7128], ["O", 0.8125, 0.4597, 0.8347], ["Y", 0.8287, 0.1132, 0.4147], ["O", 0.1044, 0.0536, 0.2193], ["Hf", 0.8418, 0.4109, 0.2049], ["O", 0.1809, 0.2879, 0.6337], ["O", 0.9971, 0.9723, 0.7076], ["Y", 0.9658, 0.5635, 0.9249], ["O", 0.979, 0.0728, 0.0025], ["O", 0.5957, 0.8149, 0.2305], ["O", 0.2341, 0.5856, 0.1504], ["O", 0.753, 0.1375, 0.9026], ["Hf", 0.5022, 0.7255, 0.8819], ["O", 0.3383, 0.484, 0.6235], ["O", 0.366, 0.6375, 0.3696], ["O", 0.8277, 0.5488, 0.0824], ["O", 0.2149, 0.153, 0.421], ["Y", 0.0947, 0.1094, 0.5947], ["O", 0.0859, 0.4082, 0.9675], ["O", 0.5795, 0.3344, 0.8488], ["O", 0.6993, 0.2293, 0.5667], ["Hf", 0.3612, 0.1674, 0.8077], ["O", 0.8237, 0.4768, 0.5531], ["O", 0.6729, 0.9806, 0.4354], ["Hf", 0.6603, 0.8457, 0.5665], ["O", 0.9802, 0.9608, 0.4259], ["O", 0.5912, 0.5732, 0.8166], ["Y", 0.0217, 0.8196, 0.5801], ["O", 0.0905, 0.5018, 0.7358], ["O", 0.501, 0.404, 0.4044], ["O", 0.7188, 0.3148, 0.093], ["O", 0.5831, 0.4788, 0.6097], ["O", 0.3734, 0.8588, 0.8393], ["O", 0.5598, 0.8974, 0.9675], ["Hf", 0.4707, 0.4362, 0.7557], ["O", 0.1876, 0.4088, 0.41], ["O", 0.164, 0.7763, 0.714], ["O", 0.1671, 0.1598, 0.8639], ["O", 0.489, 0.1328, 0.407], ["O", 0.8568, 0.7671, 0.2773], ["Y", 0.757, 0.7715, 0.1023], ["Y", 0.0948, 0.2617, 0.2995], ["Y", 0.1679, 0.5925, 0.3418], ["Y", 0.2403, 0.9748, 0.3422], ["O", 0.524, 0.0768, 0.7813], ["Hf", 0.5553, 0.1024, 0.5864], ["Y", 0.6555, 0.4703, 0.9817], ["O", 0.4784, 0.4462, 0.1187], ["Hf", 0.1107, 0.3215, 0.8069], ["O", 0.2059, 0.9028, 0.5198], ["Hf", 0.4573, 0.5881, 0.5116], ["O", 0.7958, 0.9131, 0.9624], ["Hf", 0.3201, 0.8807, 0.6614], ["O", 0.3566, 0.1173, 0.986], ["O", 0.9624, 0.2675, 0.7232], ["Hf", 0.6788, 0.3898, 0.4719], ["O", 0.7218, 0.5004, 0.3222], ["O", 0.4515, 0.2531, 0.6512], ["O", 0.1444, 0.7997, 0.2623], ["O", 0.9759, 0.2332, 0.4689], ["O", 0.6342, 0.7984, 0.7516], ["O", 0.1479, 0.6607, 0.9211], ["Y", 0.986, 0.8911, 0.8856], ["O", 0.4841, 0.9251, 0.5722], ["O", 0.397, 0.97, 0.2108], ["O", 0.2139, 0.2663, 0.133], ["Y", 0.4649, 0.651, 0.1891], ["Y", 0.28, 0.425, 0.0361], ["Hf", 0.1797, 0.7473, 0.0763], ["O", 0.9313, 0.2484, 0.1736], ["O", 0.7322, 0.2712, 0.3299], ["O", 0.2011, 0.9291, 0.019], ["O", 0.7126, 0.0094, 0.6602], ["Y", 0.027, 0.4182, 0.5554]]}, "run_times": ["r²SCAN and HSE06 on the channel's crystal in our DFT code (8 atoms): 91 s on 16 vCPUs (AMD EPYC).", "melt, quench and vibrations of the glass with PET-MAD, 6 runs (99 atoms): 831 to 927 s each on 4 vCPUs (Intel Xeon).", "r²SCAN relaxation of the glass in our DFT code, 6 runs (99 atoms): 112 to 301 s each on 16 vCPUs (AMD EPYC, Intel Xeon).", "levels of the glass in our DFT code, once with HSE06 and twice with dielectric-dependent PBE0, 6 runs (99 atoms): 342 to 863 s each on 16 vCPUs (AMD EPYC, Intel Xeon).", "melt and quench of the insulator on the channel with PET-MAD, 10 runs (232 atoms): 831 to 1,155 s each on 16 vCPUs (Intel Xeon).", "r²SCAN relaxation of the stack in our DFT code, 10 runs (232 atoms): 315 to 903 s each on 16 vCPUs (AMD EPYC, Intel Xeon)."]}